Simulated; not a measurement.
{"formula": "Sc4Ti3O12", "space_group": "P1", "property": "large polarons", "method": {"name": "r²SCAN, by Fröhlich's model and Feynman's solution of it, from the band masses, the Born charges and the vibrations at Γ", "program": "dft", "known_error": "In our tests on six simple semiconductors and halides, the electrons' coupling lay within 20% of the value that follows from measurements in five (listed by Devreese, arXiv:cond-mat/0004497) and was half of it in CuCl (whose measured phonon we took from memory), and holes, edges of d or f bands and compounds of Pb, Bi or Po weren't tested."}, "notes": ["Masses are in electron masses, at the polar phonons' energy from each band edge, and α is the Fröhlich coupling. The model leaves out short-range forces, which can trap a carrier whatever its α.", "Here k is in the reciprocal vectors of the cell that is given.", "The remaining notes are on the crystal's structure and ground state.", "In a wide-gap oxide of Ti, V, Nb, Ta, Mo or W, the gap in r²SCAN is typically 0 to 15% below the measured edge of absorption, by our tests."], "structure": {"cell": {"a": 5.9, "b": 5.964, "c": 6.047, "alpha": 99.46, "beta": 99.46, "gamma": 99.23}, "sites": [["Sc", "1a", 0, 0, 0], ["Sc", "1a", 0.0885, 0.5581, 0.2518], ["Sc", "1a", 0.5379, 0.2988, 0.193], ["Sc", "1a", 0.6964, 0.826, 0.4801], ["Ti", "1a", 0.237, 0.0824, 0.5354], ["Ti", "1a", 0.3799, 0.6953, 0.8724], ["Ti", "1a", 0.7577, 0.3969, 0.7302], ["O", "1a", 0.0671, 0.5955, 0.8984], ["O", "1a", 0.2057, 0.261, 0.2992], ["O", "1a", 0.3012, 0.7737, 0.5581], ["O", "1a", 0.3524, 0.9964, 0.9846], ["O", "1a", 0.4299, 0.3697, 0.7609], ["O", "1a", 0.4641, 0.6295, 0.1807], ["O", "1a", 0.5731, 0.126, 0.4758], ["O", "1a", 0.7016, 0.7491, 0.8108], ["O", "1a", 0.8083, 0.2817, 0.022], ["O", "1a", 0.8169, 0.5037, 0.4577], ["O", "1a", 0.9669, 0.8691, 0.286], ["O", "1a", 0.987, 0.1101, 0.6848]], "relaxed_in": "r²SCAN", "starting_structure": "a calculated one from the Alexandria database"}, "values": {"electron_frohlich_coupling": 4.03, "electron_polaron_binding_meV": 348, "electron_polaron_mass_m_e": 14, "hole_frohlich_coupling": null, "hole_polaron_binding_meV": null, "hole_polaron_mass_m_e": null, "mean_longitudinal_polar_phonon_meV": 81}, "ground_state": {"method": "r²SCAN", "program": "dft", "energy_above_hull_meV_per_atom": 16, "magnetic_order": "none"}, "notes_on_the_results": {"notes": ["ε∞ is 5.36 and ε₀ is 30.1, and 1/ε∞ − 1/ε₀, as a mean over directions, is 0.153. The longitudinal polar modes that screen most lie between 53 and 99 meV.", "Electrons, at the zone-boundary point k = (0.5, 0, 0): the conductivity mass is 4.8, and α uses ⟨√m⟩² = 4.0. Summed over the polar modes, α is 4.03, and with a mean phonon of 81 meV the length √(ħ/2mω) is 3.4 Å. The polaron is bound by 348 meV, and its mass is 14. With the band's anisotropy, the coupling adds to the polaron's mass, to first order, as α = 4.52 would in a round band. By direction and band, the masses run from about 2.2 to 9.9 or more, so one mass stands for them only roughly. So heavy a carrier, with so short a length, may really be a small polaron, which this model doesn't describe. Many carriers would lie further from the edge than the band was followed, so the conductivity mass and the polaron's mass are rough. The band is no ellipsoid, and by a rough estimate its warping could change the polaron's mass by a tenth to a fifth.", "Holes, at Γ: the conductivity mass is 3.0, and α uses ⟨√m⟩² = 2.6. Summed over the polar modes, α is 3.24, and with a mean phonon of 81 meV the length √(ħ/2mω) is 4.3 Å. The polaron is bound by 275 meV, and its mass is 6.7. With the band's anisotropy, the coupling adds to the polaron's mass, to first order, as α = 3.64 would in a round band. By direction and band, the masses run from about 0.75 to 8.6 or more, so one mass stands for them only roughly. So heavy a carrier, with so short a length, may really be a small polaron, which this model doesn't describe. The conductivity mass and the polaron's mass are unsure, since they depend on how the band is interpolated and averaged between the calculated directions. The band is no ellipsoid, and by a rough estimate its warping could change the polaron's mass by over a fifth. Another valley at a point near k = (0.16, 0.26, −0.19), 0.06 eV further from the gap, is left out. None of these numbers for the holes counts as a value, since in some directions their band turns back short of the energy at which its mass is fitted, so that the fitted masses jump from one direction to the next. By another interpolation of the bands, summed over the whole zone with any other valleys, the conductivity mass is about 3.6 instead.", "Each band within 0.12 eV of an edge is calculated out to 0.4 Å⁻¹ from it, and interpolated smoothly between the calculated directions. The conductivity mass is from the carriers' mean squared speed in those bands, by Boltzmann's weights. Their kT is set to two fifths of the phonons' energy, so that a parabolic band's current would be carried at that energy.", "For the coupling and the range of masses, a band is taken as a parabola in each direction, which understates α and the polaron's mass where it flattens further out. Where it doesn't reach the phonons' energy, the parabola is fitted where it comes nearest to that, and is rough. In the coupling, a split-off band counts by its Boltzmann factor at 300 K, or is left out if it's over 0.04 eV away and flat in some direction. A polaron's mass is the conductivity mass times the factor that Feynman's whole solution gives for the ellipsoid that best fits its band."]}, "run_times": {"this_property": ["r²SCAN DFPT Γ-point phonons, permittivity and Born charges with their ground state (19 atoms, 48 k-points, further k-points of its own for the field's response): 49 s on 16 vCPUs (AMD EPYC).", "r²SCAN single point with band energies, 5 runs (19 atoms, 48 k-points): from 11 s (bands at 45 k-points) to 22 s (bands at 189 k-points) on 16 vCPUs (AMD EPYC), summing to 78 s.", "r²SCAN single point with band energies, 7 runs (19 atoms, 48 k-points): from 14 s to 54 s (both of those: bands at 15 k-points) on 4 vCPUs, summing to 3.4 min.", "Together these used 47 vCPU-minutes."]}}